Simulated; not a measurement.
{"formula": "ZrIrPdZn", "space_group": "F-43m", "property": "Mössbauer parameters", "of": {"nucleus": "193Ir"}, "method": {"name": "r²SCAN", "program": "dft", "known_error": "In our tests its isomer shifts missed 7 measured ones by 0.12 mm/s on average, of a range of 2.5, but none was in an alloy."}, "notes": ["The parameters are for atoms at rest. They are calculated with harder PAW data than usual. Velocities are for the γ ray of 73 keV.", "The isomer shift is against Ir metal, from the density at the nucleus by a straight line that is fitted to the measured shifts of 7 sites. So few sites make the known error itself unsure, and five of them are complex ions, which we calculated in salts of our own choice.", "The values leave out spin–orbit coupling."], "structure": {"cell": {"a": 6.349}, "sites": [["Zr", "4a", 0, 0, 0], ["Ir", "4c", 0.25, 0.25, 0.25], ["Pd", "4d", 0.75, 0.75, 0.75], ["Zn", "4b", 0.5, 0.5, 0.5]], "relaxed_in": "r²SCAN", "starting_structure": "a calculated one from the Alexandria database"}, "values": {"sites": {"Ir": {"isomer_shift_mm_per_s": 1.01, "quadrupole_splitting_mm_per_s": 0}}}, "ground_state": {"method": "r²SCAN", "program": "dft", "energy_above_hull_meV_per_atom": 81, "magnetic_order": "none"}, "notes_on_the_results": {"notes": ["By Löwdin's projections, Ir's d orbitals hold 8.22 electrons. These counts move charge from anions to cations, so they compare only between sites with like neighbours, and to about 0.03 electron."]}, "run_times": {"this_property": ["r²SCAN single point with electric field gradients, 2 runs (4 atoms, 800 eV cutoff): 81 s (18×18×18 k-mesh) and 2.6 min (25×25×25 k-mesh) on 4 vCPUs (Intel Xeon).", "r²SCAN single point (4 atoms, 15×15×15 k-mesh): 25 s on 4 vCPUs (Intel Xeon).", "Together these used 18 vCPU-minutes."]}}